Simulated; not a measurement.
{"formula": "Mg7Ag12Ga", "space_group": "R3m", "property": "plasma frequency and Fermi velocity", "method": {"name": "r²SCAN", "program": "The DFT code and BoltzTraP2 26.3.1", "known_error": "In our tests on 28 metals, its plasma frequencies missed the measured ones by 13% in the median and were mostly too high, most of all in the magnets Fe and FeSn, at 1.7 and 2.6 times the measured."}, "notes": ["BoltzTraP2 interpolated the bands from 10621 irreducible k-points. The sums over the Fermi surface are at 300 K, without spin–orbit coupling. The plasma frequency is Drude's, unscreened. All electrons are taken to have one mean free path λ, which isn't calculated. Correlations that make electrons heavier are left out."], "structure": {"cell": {"a": 4.635, "c": 56.776}, "sites": [["Mg", "3a", 0, 0, 0], ["Mg", "3a", 0, 0, 0.1009], ["Mg", "3a", 0, 0, 0.2012], ["Mg", "3a", 0, 0, 0.3994], ["Mg", "3a", 0, 0, 0.5005], ["Mg", "3a", 0, 0, 0.6012], ["Mg", "3a", 0, 0, 0.8009], ["Ag", "3a", 0, 0, 0.0506], ["Ag", "3a", 0, 0, 0.1509], ["Ag", "3a", 0, 0, 0.25], ["Ag", "3a", 0, 0, 0.3001], ["Ag", "3a", 0, 0, 0.3498], ["Ag", "3a", 0, 0, 0.4502], ["Ag", "3a", 0, 0, 0.5514], ["Ag", "3a", 0, 0, 0.6507], ["Ag", "3a", 0, 0, 0.7005], ["Ag", "3a", 0, 0, 0.7507], ["Ag", "3a", 0, 0, 0.8519], ["Ag", "3a", 0, 0, 0.9493], ["Ga", "3a", 0, 0, 0.9007]], "relaxed_in": "r²SCAN", "starting_structure": "a calculated one from the Materials Project"}, "values": {"plasma_frequency_eV": 6.91, "rms_fermi_velocity_1e5_m_per_s": 11.1, "resistivity_times_mean_free_path_1e-16_ohm_m2": 11.8, "lowest_plasma_frequency_eV": 5.93, "highest_plasma_frequency_eV": 7.35, "resistivity_times_mean_free_path_along_best_axis_1e-16_ohm_m2": 10.5, "resistivity_times_mean_free_path_along_worst_axis_1e-16_ohm_m2": 15.7}, "ground_state": {"method": "r²SCAN", "program": "dft", "energy_above_hull_meV_per_atom": 13, "magnetic_order": "none"}, "notes_on_the_results": {"notes": ["The plasma frequency is 7.35 eV in the ab plane and 5.93 along c, with a root mean square of 6.91. On their own k-mesh, these sums have 0.26 states per eV and atom at the Fermi level.", "The resistivity times λ is 10.5 × 10⁻¹⁶ Ω m² in the ab plane and 15.7 along c, with a harmonic mean of 11.8."]}, "run_times": {"this_property": ["r²SCAN single point with band energies, 40 runs (20 atoms, 169 k-points): from 20 s (bands at 28 k-points) to 7.1 min (bands at 531 k-points) on 16 vCPUs (Intel Xeon), summing to 2.2 h.", "BoltzTraP2, band interpolation and Boltzmann transport, 5 runs (20 atoms, 13 bands): from 11 s (28 irreducible k-points) to 31 s (72 irreducible k-points) on 4 vCPUs (Intel Xeon), summing to 2.0 min.", "BoltzTraP2, band interpolation and Boltzmann transport, 2 runs (20 atoms, 13 bands): 67 s (3,813 irreducible k-points) and 8.8 min (10,621 irreducible k-points) on 32 vCPUs.", "Together these used 41 vCPU-hours."]}}